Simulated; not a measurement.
{"formula": "LaNi2Sn2", "space_group": "I4/mmm", "property": "surface energy and work function", "of": {"face": "(1 0 1)", "termination": "half a plane of La, with Ni at 1.03 Å beneath it as cut"}, "method": {"name": "r²SCAN on a slab", "program": "dft", "known_error": "In our r²SCAN tests, work functions were 0.2 eV too low on average and up to 0.7 (37 faces of 16 crystals), and five elements' mean surface energies within 21% of measurement; compounds' are untested."}, "notes": ["The slab has no spin, so any moment that Ni would take up at the face is left out.", "The surface stress is rough: in our test on one face of a metal, it went from 0.8 to 1.9 N/m with the mesh and the thickness.", "The cut leaves half of one plane on each side, and a face that ends in a whole plane can have very different values.", "The cut breaks 15.8 La–Ni (3.43 Å), 15.8 La–Sn (3.48 Å) and 7.9 Ni–Sn (2.51 Å) bonds per nm², for the two new faces together.", "The slab is bare and stoichiometric. A learned potential (PET-OMat) chose its cut and starting positions, from which r²SCAN relaxed it, with its middle held. A reconstruction may have been missed, and no other thickness was tried.", "The values leave out spin–orbit coupling.", "The remaining notes are on the crystal's structure and ground state.", "A real form can lie above another if it is made at high pressure or temperature. DFT can also misrank two forms, as r²SCAN puts rutile above anatase, and hcp Co above bcc."], "caution": "Some of these results are doubtful; see the notes after them.", "values": {"surface_energy_J_per_m2": 1.11, "work_function_eV": 3.3, "tensile_surface_stress_averaged_over_directions_N_per_m": 1.0, "outer_atoms_move_out_from_slab_middle_A": {"La": -0.37}}, "structure": {"cell": {"a": 4.467, "c": 10.431}, "sites": [["La", "2a", 0, 0, 0], ["Ni", "4d", 0, 0.5, 0.25], ["Sn", "4e", 0, 0, 0.3603]], "relaxed_in": "r²SCAN", "starting_structure": "a calculated one from the Materials Project", "slab": {"atoms": 40, "thickness_A": 16.4, "surface_cell": {"a": 4.47, "b": 11.35, "gamma": 90.0}}}, "ground_state": {"method": "r²SCAN", "program": "dft", "energy_above_hull_meV_per_atom": 49, "magnetic_order": "none"}, "notes_on_the_results": {"notes": ["Relaxing forms new La–Ni bonds of 2.63 Å in place of severed ones.", "Relaxed in a learned potential, the crystal itself gains a little by distorting, which may have lowered this surface energy by up to 0.06 J/m².", "Another cut of this face gives 1.15 J/m², as the mean of its two sides.", "The remaining notes are on the crystal's structure and ground state.", "The crystal lies 49 meV per atom above another structure of this formula, one from OQMD in space group P2_1/m."]}, "run_times": {"this_property": ["The learned potential PET-OMat, first guess at the structure, which DFT may not use (5 atoms): 9 s on 4 vCPUs (AMD EPYC).", "The learned potential PET-OMat, screening and relaxations of candidate slabs, 3 runs (at most 112 atoms): from 45 s (1 face) to 4.0 min (12 faces) on 16 vCPUs (AMD EPYC), summing to 5.9 min.", "r²SCAN relaxation in a fixed cell, 5 runs (cell with vacuum): from 17 s (15 atoms, 81 k-points, 4 steps) to 1.7 min (30 atoms, 45 k-points, 9 steps) on 16 vCPUs (AMD EPYC), summing to 5.5 min.", "r²SCAN single point, 6 runs: from 23 s (10 atoms, 1,183 k-points) to 80 s (30 atoms, 91 k-points, cell with vacuum) on 16 vCPUs (AMD EPYC), summing to 5.2 min.", "r²SCAN single point, 4 runs: from 23 s (5 atoms, 13×13×13 k-mesh) to 93 s (5 atoms, 2,184 k-points) on 4 vCPUs (AMD EPYC), summing to 4.2 min.", "Together these used 4.7 vCPU-hours.", "These runs were for 5 cuts of its faces together."]}}